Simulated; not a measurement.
{"material": "amorphous HfZnO₃ on 4H-SiC", "family": "amorphous insulators on GaN and silicon carbide", "design": {"channel": "4H-SiC", "host": "Hf", "guest": "Zn", "share": 0.5, "nitrogen": 0}, "what": "one cell of amorphous HfZnO₃", "formula": "Hf23Zn23O69", "method": "Quenched from the melt with the learned potential PET-MAD, which also gave the vibrations, and relaxed with its cell in r²SCAN (our DFT code). The gap with vibrations is from one snapshot, so its difference from the gap at rest is noisy. A gap is at Γ. It passes over one filled level for every 20 anions, and up to as many empty ones that are spread over fewer than ten atoms. The optical permittivity is from r²SCAN in VASP.", "check_against_measurements": {"summary": "Barriers for holes were compared with 18 photoemission values from three groups, mostly of simple oxides on GaN. A change of insulator within one group's values was 0.63 eV off, against 1.03 eV for predicting no change, but among the metal oxides alone it was hardly better than predicting no change. Barriers for electrons failed the same check (1.6 eV off, no better than no change), and oxynitrides, the interface's own dipole and the other properties are unchecked.", "properties": {"barrier for holes": {"bar": "missed, with an error in a change of 0.63 eV, where 0.5 was allowed and predicting no change gives 1.03", "least_change_taken_as_resolved": "0.65 eV"}}, "failed": {"barrier for electrons": "an error in a change of 1.63 eV, against a bar of 0.50 and 1.60 for predicting no change"}}, "known_limit": "Against 12 measured cases on GaN and SiC, ten of this method's conduction edges were within about 0.8 eV, as often high as low. MgO's was about 3 eV too low, and that of an oxide of Al and Ti 1.5 eV too high. So a change in the barrier for electrons between insulators was no better than predicting none.", "caveats": ["By our own rule, a cell is partly crystallised if its cations' strongest Bragg peak is over half a perfect crystal's. Glassy ones have 0.15 to 0.4 of it, and some lie between.", "The hybrid's gaps of these glasses can miss those of real films by about 2 eV either way. Silica's is 9.9 eV against a measured 8.9 (Afanas'ev and Stesmans, 2000), and MgO's barriers on GaN are 2.3 eV for holes and 0.1 for electrons, against a measured 1.2 and 2.8 (Supardan and colleagues, 2019)."], "quench_ps": 14.4, "partly_crystallised": false, "density_g_cm3": 7.453, "optical_permittivity_zz": 3.947, "gap_ev": {"r2scan": 3.036, "hse06": 4.203, "dielectric_dependent_pbe0": 4.976, "dielectric_dependent_pbe0_with_vibrations": 4.727}, "cations": {"Hf": {"anions_around": 6.174, "median_bond_angstrom": 2.091}, "Zn": {"anions_around": 4.0, "median_bond_angstrom": 1.989}}, "largest_force_left_ev_angstrom": 0.034, "structure_from_learned_potential": {"lattice_angstrom": [[11.439, 0.0, 0.0], [0.0, 11.439, 0.0], [0.0, 0.0, 11.439]], "sites_fractional": [["Zn", 0.0711, 0.557, 0.4602], ["Hf", 0.3719, 0.1334, 0.6302], ["Hf", 0.7991, 0.087, 0.3326], ["Hf", 0.7978, 0.2857, 0.6072], ["Zn", 0.3598, 0.4011, 0.4426], ["O", 0.9741, 0.4644, 0.3487], ["O", 0.1276, 0.3861, 0.9251], ["O", 0.6998, 0.9276, 0.746], ["Zn", 0.5939, 0.0764, 0.7623], ["Zn", 0.1227, 0.0601, 0.7083], ["O", 0.9022, 0.8992, 0.9373], ["O", 0.0704, 0.2252, 0.4273], ["Hf", 0.1972, 0.0002, 0.0794], ["O", 0.9849, 0.9711, 0.7269], ["O", 0.524, 0.7584, 0.685], ["O", 0.2892, 0.0131, 0.2354], ["O", 0.2702, 0.9725, 0.669], ["O", 0.8085, 0.7823, 0.1852], ["O", 0.6639, 0.6346, 0.9174], ["Hf", 0.8429, 0.0179, 0.8165], ["O", 0.1309, 0.4611, 0.6968], ["Zn", 0.6009, 0.2371, 0.166], ["Hf", 0.8253, 0.676, 0.5673], ["Hf", 0.0516, 0.3293, 0.2814], ["O", 0.9698, 0.3484, 0.1105], ["O", 0.7627, 0.1558, 0.7206], ["Zn", 0.2546, 0.4232, 0.8077], ["O", 0.4475, 0.2008, 0.2032], ["O", 0.1878, 0.9696, 0.9029], ["Hf", 0.0276, 0.4938, 0.0258], ["O", 0.4296, 0.6318, 0.0531], ["Zn", 0.1366, 0.2091, 0.9245], ["Hf", 0.2712, 0.6937, 0.9479], ["O", 0.4237, 0.0739, 0.7989], ["O", 0.0651, 0.1181, 0.0563], ["O", 0.0944, 0.2217, 0.7558], ["O", 0.6178, 0.5223, 0.1185], ["Zn", 0.5857, 0.1954, 0.4767], ["O", 0.651, 0.8287, 0.9975], ["Zn", 0.2475, 0.8913, 0.5259], ["O", 0.3531, 0.5641, 0.8463], ["Hf", 0.7057, 0.7931, 0.3368], ["O", 0.1919, 0.4284, 0.459], ["Hf", 0.5231, 0.5011, 0.9491], ["Zn", 0.5034, 0.3559, 0.6814], ["O", 0.9233, 0.1945, 0.2667], ["O", 0.2846, 0.1805, 0.0165], ["O", 0.0816, 0.6708, 0.3191], ["O", 0.7776, 0.7013, 0.742], ["Zn", 0.3361, 0.9322, 0.8259], ["Hf", 0.3183, 0.3123, 0.1475], ["O", 0.5166, 0.9733, 0.131], ["O", 0.0714, 0.9038, 0.1565], ["O", 0.8159, 0.9243, 0.3687], ["O", 0.888, 0.1693, 0.9109], ["O", 0.8236, 0.3595, 0.7759], ["Hf", 0.5404, 0.8781, 0.5484], ["Zn", 0.4053, 0.2198, 0.8934], ["O", 0.1308, 0.9448, 0.4215], ["O", 0.5379, 0.0518, 0.592], ["O", 0.1482, 0.729, 0.8263], ["O", 0.5649, 0.5032, 0.7641], ["O", 0.1721, 0.4317, 0.1744], ["O", 0.4323, 0.2691, 0.5252], ["O", 0.8173, 0.6627, 0.3908], ["Zn", 0.6737, 0.9917, 0.058], ["O", 0.6253, 0.1348, 0.3163], ["O", 0.4092, 0.4205, 0.2722], ["Hf", 0.7575, 0.5253, 0.7979], ["Zn", 0.3972, 0.655, 0.4457], ["Hf", 0.9038, 0.1835, 0.0877], ["O", 0.7596, 0.522, 0.6089], ["O", 0.6798, 0.0751, 0.9172], ["O", 0.564, 0.2545, 0.811], ["O", 0.1528, 0.6207, 0.0488], ["O", 0.7849, 0.1653, 0.4844], ["O", 0.4251, 0.3713, 0.0085], ["Hf", 0.7253, 0.6635, 0.0836], ["Zn", 0.0939, 0.8331, 0.3044], ["Hf", 0.1214, 0.3151, 0.5804], ["Zn", 0.609, 0.5057, 0.5115], ["O", 0.8838, 0.5819, 0.1023], ["O", 0.3844, 0.8054, 0.5104], ["O", 0.4453, 0.8105, 0.8904], ["Zn", 0.999, 0.3698, 0.7893], ["O", 0.4303, 0.5262, 0.5526], ["O", 0.7304, 0.2481, 0.0748], ["O", 0.2093, 0.1575, 0.5654], ["O", 0.8107, 0.0351, 0.1478], ["O", 0.6845, 0.423, 0.9302], ["O", 0.2084, 0.2262, 0.2574], ["O", 0.3435, 0.6585, 0.2857], ["Hf", 0.4784, 0.815, 0.0679], ["Hf", 0.7217, 0.2538, 0.8906], ["Hf", 0.1996, 0.1042, 0.3872], ["Zn", 0.0592, 0.611, 0.7395], ["O", 0.5889, 0.7349, 0.1944], ["O", 0.6915, 0.7925, 0.5218], ["O", 0.9973, 0.6513, 0.5848], ["O", 0.2996, 0.8345, 0.0611], ["O", 0.3416, 0.2923, 0.7379], ["O", 0.9553, 0.3496, 0.5867], ["O", 0.6386, 0.343, 0.5548], ["Hf", 0.6348, 0.7872, 0.8173], ["Hf", 0.4591, 0.0398, 0.2856], ["O", 0.5582, 0.9058, 0.3713], ["O", 0.3664, 0.0634, 0.4414], ["Hf", 0.4907, 0.573, 0.2337], ["Zn", 0.052, 0.8684, 0.8554], ["Zn", 0.2022, 0.5954, 0.2214], ["Zn", 0.911, 0.8932, 0.1064], ["Zn", 0.4413, 0.6101, 0.7015], ["Zn", 0.923, 0.607, 0.269], ["O", 0.9411, 0.5356, 0.8651], ["O", 0.5749, 0.6079, 0.3832]]}, "structure_after_r2scan": {"lattice_angstrom": [[11.128, 0.103, 0.019], [0.103, 11.61, 0.137], [0.019, 0.137, 11.58]], "sites_fractional": [["Zn", 0.0713, 0.5573, 0.4593], ["Hf", 0.3742, 0.1336, 0.6221], ["Hf", 0.8026, 0.08, 0.3354], ["Hf", 0.8008, 0.2813, 0.6079], ["Zn", 0.3681, 0.4, 0.4383], ["O", 0.9731, 0.4647, 0.3509], ["O", 0.1344, 0.3826, 0.9287], ["O", 0.7044, 0.9283, 0.7576], ["Zn", 0.5965, 0.0741, 0.7596], ["Zn", 0.125, 0.0634, 0.7095], ["O", 0.9058, 0.9022, 0.9427], ["O", 0.0737, 0.2374, 0.4296], ["Hf", 0.1958, 0.9919, 0.0827], ["O", 0.9859, 0.9738, 0.7283], ["O", 0.519, 0.7653, 0.6872], ["O", 0.2822, 0.0153, 0.2365], ["O", 0.2757, 0.9697, 0.6657], ["O", 0.8103, 0.7777, 0.1875], ["O", 0.6681, 0.6357, 0.9177], ["Hf", 0.8451, 0.0208, 0.8238], ["O", 0.1299, 0.4609, 0.7007], ["Zn", 0.5999, 0.2369, 0.1689], ["Hf", 0.8259, 0.6814, 0.5689], ["Hf", 0.0464, 0.3303, 0.28], ["O", 0.9661, 0.3448, 0.1107], ["O", 0.7609, 0.1555, 0.7223], ["Zn", 0.2593, 0.4229, 0.8088], ["O", 0.4437, 0.1995, 0.2051], ["O", 0.1896, 0.9721, 0.904], ["Hf", 0.031, 0.489, 0.0267], ["O", 0.4309, 0.6337, 0.0522], ["Zn", 0.1398, 0.2059, 0.9246], ["Hf", 0.2735, 0.6953, 0.9454], ["O", 0.4221, 0.0794, 0.7919], ["O", 0.0686, 0.1166, 0.0571], ["O", 0.0982, 0.2218, 0.7599], ["O", 0.6239, 0.5243, 0.1178], ["Zn", 0.5952, 0.1951, 0.4742], ["O", 0.6525, 0.8287, 0.9973], ["Zn", 0.2379, 0.8929, 0.5275], ["O", 0.3539, 0.5654, 0.8469], ["Hf", 0.7033, 0.7898, 0.3362], ["O", 0.2, 0.4353, 0.468], ["Hf", 0.5242, 0.5044, 0.9499], ["Zn", 0.5028, 0.3641, 0.6804], ["O", 0.9298, 0.1849, 0.2682], ["O", 0.2928, 0.186, 0.0137], ["O", 0.0803, 0.6726, 0.3204], ["O", 0.7786, 0.7019, 0.7415], ["Zn", 0.3396, 0.9351, 0.8226], ["Hf", 0.3166, 0.313, 0.1448], ["O", 0.5097, 0.9708, 0.1313], ["O", 0.0693, 0.9028, 0.1629], ["O", 0.8178, 0.9181, 0.3688], ["O", 0.8878, 0.1694, 0.9149], ["O", 0.8201, 0.3582, 0.7721], ["Hf", 0.5271, 0.876, 0.5432], ["Zn", 0.4078, 0.2158, 0.8913], ["O", 0.1183, 0.9502, 0.4219], ["O", 0.54, 0.0438, 0.5902], ["O", 0.1481, 0.7302, 0.8236], ["O", 0.5672, 0.5069, 0.7657], ["O", 0.1668, 0.435, 0.1743], ["O", 0.4349, 0.2582, 0.5071], ["O", 0.818, 0.6631, 0.3952], ["Zn", 0.6705, 0.9919, 0.0568], ["O", 0.6263, 0.1292, 0.3147], ["O", 0.4116, 0.4181, 0.2688], ["Hf", 0.7591, 0.5258, 0.7962], ["Zn", 0.3921, 0.6494, 0.4415], ["Hf", 0.9037, 0.1815, 0.0906], ["O", 0.762, 0.5291, 0.6091], ["O", 0.6737, 0.0798, 0.9187], ["O", 0.5572, 0.2623, 0.8142], ["O", 0.1541, 0.6184, 0.0447], ["O", 0.7826, 0.1661, 0.4822], ["O", 0.4268, 0.3789, 0.0141], ["Hf", 0.7284, 0.6629, 0.082], ["Zn", 0.0834, 0.834, 0.3142], ["Hf", 0.132, 0.3188, 0.5842], ["Zn", 0.6165, 0.5087, 0.5106], ["O", 0.8897, 0.5814, 0.1044], ["O", 0.3724, 0.7956, 0.5068], ["O", 0.4425, 0.8103, 0.8928], ["Zn", 0.0006, 0.3694, 0.7905], ["O", 0.4352, 0.5251, 0.5546], ["O", 0.7279, 0.2486, 0.0736], ["O", 0.2045, 0.153, 0.5658], ["O", 0.8074, 0.0351, 0.152], ["O", 0.6885, 0.4242, 0.9312], ["O", 0.2042, 0.2275, 0.2547], ["O", 0.342, 0.6561, 0.2814], ["Hf", 0.4779, 0.8144, 0.0702], ["Hf", 0.7186, 0.2567, 0.8918], ["Hf", 0.1917, 0.1058, 0.3872], ["Zn", 0.0636, 0.6122, 0.7385], ["O", 0.5881, 0.7321, 0.1941], ["O", 0.6834, 0.7915, 0.52], ["O", 0.0032, 0.6546, 0.5832], ["O", 0.295, 0.8308, 0.0636], ["O", 0.3377, 0.299, 0.7142], ["O", 0.9596, 0.3473, 0.59], ["O", 0.6394, 0.3465, 0.5599], ["Hf", 0.6344, 0.788, 0.8188], ["Hf", 0.4561, 0.0384, 0.2848], ["O", 0.5515, 0.9015, 0.3671], ["O", 0.3613, 0.0543, 0.4405], ["Hf", 0.4917, 0.5694, 0.2316], ["Zn", 0.0557, 0.87, 0.8549], ["Zn", 0.1974, 0.5993, 0.2164], ["Zn", 0.9074, 0.8915, 0.1093], ["Zn", 0.4437, 0.614, 0.6978], ["Zn", 0.9218, 0.608, 0.2704], ["O", 0.9424, 0.5316, 0.8664], ["O", 0.5753, 0.6052, 0.3794]]}, "run_times": ["r²SCAN and HSE06 on the channel's crystal in our DFT code (8 atoms): 8 s on 16 vCPUs (Intel Xeon).", "melt, quench and vibrations of the glass with PET-MAD, 6 runs (115 atoms): 2,592 to 3,859 s each on 4 vCPUs (AMD EPYC).", "r²SCAN relaxation of the glass in our DFT code, 6 runs (115 atoms): 152 to 586 s each on 16 vCPUs (AMD EPYC, Intel Xeon).", "levels of the glass in our DFT code, once with HSE06 and twice with dielectric-dependent PBE0, 6 runs (115 atoms): 566 to 1,072 s each on 16 vCPUs (AMD EPYC, Intel Xeon).", "melt and quench of the insulator on the channel with PET-MAD, 10 runs (285 atoms): 854 to 1,776 s each on 16 vCPUs (AMD EPYC, Intel Xeon).", "r²SCAN relaxation of the stack in our DFT code, 10 runs (381 atoms): 291 to 664 s each on 16 vCPUs (Intel Xeon)."]}